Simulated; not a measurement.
{"material": "amorphous B₀.₇La₀.₃O₁.₀₉N₀.₂₇ on GaN", "family": "amorphous insulators on GaN and silicon carbide", "design": {"channel": "GaN", "host": "B", "guest": "La", "share": 0.3, "nitrogen": 0.2}, "what": "one periodic stack of amorphous B₀.₇La₀.₃O₁.₀₉N₀.₂₇ and GaN(0001), with two interfaces", "formula": "Ga120La16B38H18N136O66", "method": "Quenched from the melt with the learned potential PET-MAD, and partly relaxed in r²SCAN with the channel's inner planes held. The barriers use this stack's line-up, HSE06 edges for the channel, and dielectric-dependent PBE0 edges for the vibrating glass. The channel is two mirrored halves, whose backs are capped with hydrogen and face each other across a gap.", "check_against_measurements": {"summary": "Barriers for holes were compared with 18 photoemission values from three groups, mostly of simple oxides on GaN. A change of insulator within one group's values was 0.63 eV off, against 1.03 eV for predicting no change, but among the metal oxides alone it was hardly better than predicting no change. Barriers for electrons failed the same check (1.6 eV off, no better than no change), and oxynitrides, the interface's own dipole and the other properties are unchecked.", "properties": {"barrier for holes": {"bar": "missed, with an error in a change of 0.63 eV, where 0.5 was allowed and predicting no change gives 1.03", "least_change_taken_as_resolved": "0.65 eV"}}, "failed": {"barrier for electrons": "an error in a change of 1.63 eV, against a bar of 0.50 and 1.60 for predicting no change"}}, "caveats": ["The hybrid's gaps of these glasses can miss those of real films by about 2 eV either way. Silica's is 9.9 eV against a measured 8.9 (Afanas'ev and Stesmans, 2000), and MgO's barriers on GaN are 2.3 eV for holes and 0.1 for electrons, against a measured 1.2 and 2.8 (Supardan and colleagues, 2019)."], "caution": "Some of these results are doubtful; see the notes after them.", "quench_ps": 13.8, "barriers_ev": {"electrons": 2.57, "holes": 0.633}, "r2scan_gap_at_one_k_point_ev": 1.027, "largest_force_left_ev_angstrom": 0.084, "structure_from_learned_potential": {"lattice_angstrom": [[9.567, 5.524, 0.0], [-9.567, 5.524, 0.0], [0.0, 0.0, 47.627]], "sites_fractional": [["Ga", 0.9984, 0.4977, 0.5893], ["Ga", 0.1712, 0.8363, 0.5891], ["Ga", 0.9997, 0.0012, 0.5883], ["Ga", 0.165, 0.3389, 0.5887], ["Ga", 0.3398, 0.6681, 0.588], ["Ga", 0.3387, 0.1733, 0.5885], ["Ga", 0.5044, 0.5039, 0.5858], ["Ga", 0.6659, 0.8371, 0.5862], ["Ga", 0.4952, 0.9997, 0.5875], ["Ga", 0.6664, 0.3347, 0.5879], ["Ga", 0.829, 0.6669, 0.5937], ["Ga", 0.8346, 0.1641, 0.5876], ["N", 0.1689, 0.6659, 0.577], ["N", 0.3327, 0.0049, 0.5747], ["N", 0.1692, 0.1714, 0.5771], ["N", 0.3343, 0.4998, 0.5749], ["N", 0.4984, 0.8366, 0.5742], ["N", 0.5028, 0.3364, 0.5741], ["N", 0.6702, 0.6721, 0.575], ["N", 0.834, 0.9994, 0.574], ["N", 0.6668, 0.1657, 0.5763], ["N", 0.8342, 0.5029, 0.577], ["N", 0.9993, 0.8312, 0.5779], ["N", 0.9976, 0.3322, 0.5749], ["Ga", 0.1669, 0.6665, 0.535], ["Ga", 0.333, 0.0006, 0.5341], ["Ga", 0.1673, 0.1675, 0.5349], ["Ga", 0.3333, 0.4998, 0.534], ["Ga", 0.4996, 0.8337, 0.5336], ["Ga", 0.5003, 0.3333, 0.5337], ["Ga", 0.6684, 0.6676, 0.5343], ["Ga", 0.8335, 0.9999, 0.5336], ["Ga", 0.6668, 0.1665, 0.5345], ["Ga", 0.8337, 0.5012, 0.5353], ["Ga", 0.999, 0.832, 0.5356], ["Ga", 0.9998, 0.3334, 0.5342], ["N", 0.0, 0.5, 0.5211], ["N", 0.1667, 0.8333, 0.5211], ["N", 0.0, 0.0, 0.5211], ["N", 0.1667, 0.3333, 0.5211], ["N", 0.3333, 0.6667, 0.5211], ["N", 0.3333, 0.1667, 0.5211], ["N", 0.5, 0.5, 0.5211], ["N", 0.6667, 0.8333, 0.5211], ["N", 0.5, 0.0, 0.5211], ["N", 0.6667, 0.3333, 0.5211], ["N", 0.8333, 0.6667, 0.5211], ["N", 0.8333, 0.1667, 0.5211], ["Ga", 0.0, 0.5, 0.48], ["Ga", 0.1667, 0.8333, 0.48], ["Ga", 0.0, 0.0, 0.48], ["Ga", 0.1667, 0.3333, 0.48], ["Ga", 0.3333, 0.6667, 0.48], ["Ga", 0.3333, 0.1667, 0.48], ["Ga", 0.5, 0.5, 0.48], ["Ga", 0.6667, 0.8333, 0.48], ["Ga", 0.5, 0.0, 0.48], ["Ga", 0.6667, 0.3333, 0.48], ["Ga", 0.8333, 0.6667, 0.48], ["Ga", 0.8333, 0.1667, 0.48], ["N", 0.1667, 0.6667, 0.4666], ["N", 0.3333, 1.0, 0.4666], ["N", 0.1667, 0.1667, 0.4666], ["N", 0.3333, 0.5, 0.4666], ["N", 0.5, 0.8333, 0.4666], ["N", 0.5, 0.3333, 0.4666], ["N", 0.6667, 0.6667, 0.4666], ["N", 0.8333, 1.0, 0.4666], ["N", 0.6667, 0.1667, 0.4666], ["N", 0.8333, 0.5, 0.4666], ["N", 0.0, 0.8333, 0.4666], ["N", 1.0, 0.3333, 0.4666], ["Ga", 0.1667, 0.6667, 0.4255], ["Ga", 0.3333, 1.0, 0.4255], ["Ga", 0.1667, 0.1667, 0.4255], ["Ga", 0.3333, 0.5, 0.4255], ["Ga", 0.5, 0.8333, 0.4255], ["Ga", 0.5, 0.3333, 0.4255], ["Ga", 0.6667, 0.6667, 0.4255], ["Ga", 0.8333, 1.0, 0.4255], ["Ga", 0.6667, 0.1667, 0.4255], ["Ga", 0.8333, 0.5, 0.4255], ["Ga", 0.0, 0.8333, 0.4255], ["Ga", 1.0, 0.3333, 0.4255], ["N", 0.0, 0.5, 0.4121], ["N", 0.1667, 0.8333, 0.4121], ["N", 0.0, 0.0, 0.4121], ["N", 0.1667, 0.3333, 0.4121], ["N", 0.3333, 0.6667, 0.4121], ["N", 0.3333, 0.1667, 0.4121], ["N", 0.5, 0.5, 0.4121], ["N", 0.6667, 0.8333, 0.4121], ["N", 0.5, 0.0, 0.4121], ["N", 0.6667, 0.3333, 0.4121], ["N", 0.8333, 0.6667, 0.4121], ["N", 0.8333, 0.1667, 0.4121], ["Ga", 0.0, 0.5, 0.371], ["Ga", 0.1667, 0.8333, 0.371], ["Ga", 0.0, 0.0, 0.371], ["Ga", 0.1667, 0.3333, 0.371], ["Ga", 0.3333, 0.6667, 0.371], ["Ga", 0.3333, 0.1667, 0.371], ["Ga", 0.5, 0.5, 0.371], ["Ga", 0.6667, 0.8333, 0.371], ["Ga", 0.5, 0.0, 0.371], ["Ga", 0.6667, 0.3333, 0.371], ["Ga", 0.8333, 0.6667, 0.371], ["Ga", 0.8333, 0.1667, 0.371], ["N", 0.1667, 0.6667, 0.3575], ["N", 0.3333, 1.0, 0.3575], ["N", 0.1667, 0.1667, 0.3575], ["N", 0.3333, 0.5, 0.3575], ["N", 0.5, 0.8333, 0.3575], ["N", 0.5, 0.3333, 0.3575], ["N", 0.6667, 0.6667, 0.3575], ["N", 0.8333, 1.0, 0.3575], ["N", 0.6667, 0.1667, 0.3575], ["N", 0.8333, 0.5, 0.3575], ["N", 0.0, 0.8333, 0.3575], ["N", 1.0, 0.3333, 0.3575], ["H", 0.3333, 1.0, 0.3361], ["H", 0.1667, 0.1667, 0.3361], ["H", 0.3333, 0.5, 0.3361], ["H", 0.5, 0.8333, 0.3361], ["H", 0.6667, 0.6667, 0.3361], ["H", 0.6667, 0.1667, 0.3361], ["H", 0.8333, 0.5, 0.3361], ["H", 0.0, 0.8333, 0.3361], ["H", 1.0, 0.3333, 0.3361], ["Ga", 0.0033, 0.5004, 0.0013], ["Ga", 0.1741, 0.8453, 0.0002], ["Ga", 0.0006, 0.9941, 0.9958], ["Ga", 0.1639, 0.3295, 0.0023], ["Ga", 0.3369, 0.6662, 0.9981], ["Ga", 0.3338, 0.1646, 0.0015], ["Ga", 0.5066, 0.5023, 0.0045], ["Ga", 0.6671, 0.8345, 0.0008], ["Ga", 0.5052, 0.9952, 0.995], ["Ga", 0.667, 0.33, 0.0072], ["Ga", 0.8304, 0.6668, 0.999], ["Ga", 0.8387, 0.1684, 0.9996], ["N", 0.1698, 0.6711, 0.0119], ["N", 0.3457, 0.0034, 0.0138], ["N", 0.1648, 0.1623, 0.013], ["N", 0.3342, 0.4978, 0.0133], ["N", 0.499, 0.832, 0.0131], ["N", 0.501, 0.3312, 0.0151], ["N", 0.6707, 0.6713, 0.0149], ["N", 0.8381, 0.0017, 0.0123], ["N", 0.6681, 0.1628, 0.0124], ["N", 0.8343, 0.5003, 0.0127], ["N", 0.9988, 0.8282, 0.0133], ["N", 0.0011, 0.3349, 0.0156], ["Ga", 0.1681, 0.6683, 0.0538], ["Ga", 0.3359, 0.9998, 0.0543], ["Ga", 0.1652, 0.1648, 0.0543], ["Ga", 0.3326, 0.5004, 0.0547], ["Ga", 0.4995, 0.8335, 0.0539], ["Ga", 0.4985, 0.3323, 0.0562], ["Ga", 0.6685, 0.6688, 0.0553], ["Ga", 0.8352, 0.0003, 0.0536], ["Ga", 0.6661, 0.1629, 0.0546], ["Ga", 0.8353, 0.5023, 0.0551], ["Ga", 0.0001, 0.8333, 0.0539], ["Ga", 0.9997, 0.3332, 0.0555], ["N", 0.0, 0.5, 0.068], ["N", 0.1667, 0.8333, 0.068], ["N", 0.0, 0.0, 0.068], ["N", 0.1667, 0.3333, 0.068], ["N", 0.3333, 0.6667, 0.068], ["N", 0.3333, 0.1667, 0.068], ["N", 0.5, 0.5, 0.068], ["N", 0.6667, 0.8333, 0.068], ["N", 0.5, 0.0, 0.068], ["N", 0.6667, 0.3333, 0.068], ["N", 0.8333, 0.6667, 0.068], ["N", 0.8333, 0.1667, 0.068], ["Ga", 0.0, 0.5, 0.1091], ["Ga", 0.1667, 0.8333, 0.1091], ["Ga", 0.0, 0.0, 0.1091], ["Ga", 0.1667, 0.3333, 0.1091], ["Ga", 0.3333, 0.6667, 0.1091], ["Ga", 0.3333, 0.1667, 0.1091], ["Ga", 0.5, 0.5, 0.1091], ["Ga", 0.6667, 0.8333, 0.1091], ["Ga", 0.5, 0.0, 0.1091], ["Ga", 0.6667, 0.3333, 0.1091], ["Ga", 0.8333, 0.6667, 0.1091], ["Ga", 0.8333, 0.1667, 0.1091], ["N", 0.1667, 0.6667, 0.1225], ["N", 0.3333, 1.0, 0.1225], ["N", 0.1667, 0.1667, 0.1225], ["N", 0.3333, 0.5, 0.1225], ["N", 0.5, 0.8333, 0.1225], ["N", 0.5, 0.3333, 0.1225], ["N", 0.6667, 0.6667, 0.1225], ["N", 0.8333, 1.0, 0.1225], ["N", 0.6667, 0.1667, 0.1225], ["N", 0.8333, 0.5, 0.1225], ["N", 0.0, 0.8333, 0.1225], ["N", 1.0, 0.3333, 0.1225], ["Ga", 0.1667, 0.6667, 0.1636], ["Ga", 0.3333, 1.0, 0.1636], ["Ga", 0.1667, 0.1667, 0.1636], ["Ga", 0.3333, 0.5, 0.1636], ["Ga", 0.5, 0.8333, 0.1636], ["Ga", 0.5, 0.3333, 0.1636], ["Ga", 0.6667, 0.6667, 0.1636], ["Ga", 0.8333, 1.0, 0.1636], ["Ga", 0.6667, 0.1667, 0.1636], ["Ga", 0.8333, 0.5, 0.1636], ["Ga", 0.0, 0.8333, 0.1636], ["Ga", 1.0, 0.3333, 0.1636], ["N", 0.0, 0.5, 0.177], ["N", 0.1667, 0.8333, 0.177], ["N", 0.0, 0.0, 0.177], ["N", 0.1667, 0.3333, 0.177], ["N", 0.3333, 0.6667, 0.177], ["N", 0.3333, 0.1667, 0.177], ["N", 0.5, 0.5, 0.177], ["N", 0.6667, 0.8333, 0.177], ["N", 0.5, 0.0, 0.177], ["N", 0.6667, 0.3333, 0.177], ["N", 0.8333, 0.6667, 0.177], ["N", 0.8333, 0.1667, 0.177], ["Ga", 0.0, 0.5, 0.2181], ["Ga", 0.1667, 0.8333, 0.2181], ["Ga", 0.0, 0.0, 0.2181], ["Ga", 0.1667, 0.3333, 0.2181], ["Ga", 0.3333, 0.6667, 0.2181], ["Ga", 0.3333, 0.1667, 0.2181], ["Ga", 0.5, 0.5, 0.2181], ["Ga", 0.6667, 0.8333, 0.2181], ["Ga", 0.5, 0.0, 0.2181], ["Ga", 0.6667, 0.3333, 0.2181], ["Ga", 0.8333, 0.6667, 0.2181], ["Ga", 0.8333, 0.1667, 0.2181], ["N", 0.1667, 0.6667, 0.2316], ["N", 0.3333, 1.0, 0.2316], ["N", 0.1667, 0.1667, 0.2316], ["N", 0.3333, 0.5, 0.2316], ["N", 0.5, 0.8333, 0.2316], ["N", 0.5, 0.3333, 0.2316], ["N", 0.6667, 0.6667, 0.2316], ["N", 0.8333, 1.0, 0.2316], ["N", 0.6667, 0.1667, 0.2316], ["N", 0.8333, 0.5, 0.2316], ["N", 0.0, 0.8333, 0.2316], ["N", 1.0, 0.3333, 0.2316], ["H", 0.3333, 1.0, 0.253], ["H", 0.1667, 0.1667, 0.253], ["H", 0.3333, 0.5, 0.253], ["H", 0.5, 0.8333, 0.253], ["H", 0.6667, 0.6667, 0.253], ["H", 0.6667, 0.1667, 0.253], ["H", 0.8333, 0.5, 0.253], ["H", 0.0, 0.8333, 0.253], ["H", 1.0, 0.3333, 0.253], ["N", 0.5508, 0.9941, 0.9555], ["O", 0.2121, 0.8606, 0.6268], ["O", 0.8807, 0.2223, 0.9624], ["O", 0.131, 0.3365, 0.9631], ["B", 0.5721, 0.245, 0.7266], ["B", 0.9235, 0.1191, 0.8751], ["B", 0.3417, 0.3081, 0.7937], ["B", 0.6448, 0.557, 0.6405], ["O", 0.2956, 0.31, 0.8783], ["O", 0.1925, 0.5977, 0.7148], ["N", 0.4893, 0.1042, 0.7121], ["B", 0.0281, 0.2409, 0.8257], ["La", 0.798, 0.7826, 0.6778], ["O", 0.8133, 0.2378, 0.6811], ["O", 0.5527, 0.4245, 0.8762], ["La", 0.1717, 0.0972, 0.851], ["B", 0.9745, 0.0808, 0.6903], ["B", 0.6263, 0.2861, 0.779], ["O", 0.0349, 0.8064, 0.9232], ["N", 0.2004, 0.8976, 0.9614], ["O", 0.0129, 0.4719, 0.9619], ["O", 0.0541, 0.1482, 0.8125], ["O", 0.3435, 0.1828, 0.7998], ["N", 0.6175, 0.5602, 0.9205], ["O", 0.1912, 0.5038, 0.9117], ["B", 0.8121, 0.8614, 0.7543], ["O", 0.8631, 0.0298, 0.6668], ["O", 0.3883, 0.0411, 0.9284], ["N", 0.7026, 0.9604, 0.9198], ["O", 0.4226, 0.1581, 0.8447], ["B", 0.5225, 0.0594, 0.931], ["O", 0.2557, 0.6478, 0.8296], ["N", 0.8777, 0.8881, 0.7779], ["O", 0.3673, 0.8954, 0.8211], ["O", 0.1629, 0.8905, 0.8626], ["O", 0.5349, 0.7401, 0.6666], ["La", 0.2197, 0.9293, 0.7684], ["O", 0.9638, 0.4036, 0.7122], ["O", 0.6368, 0.3074, 0.6268], ["La", 0.9501, 0.6827, 0.8488], ["O", 0.8387, 0.1336, 0.6264], ["La", 0.5955, 0.9674, 0.794], ["B", 0.9014, 0.0649, 0.638], ["N", 0.0242, 0.9857, 0.6918], ["N", 0.3395, 0.9608, 0.6709], ["O", 0.1141, 0.4223, 0.7501], ["O", 0.751, 0.4095, 0.7761], ["B", 0.1045, 0.4603, 0.6403], ["O", 0.4332, 0.5488, 0.8671], ["O", 0.7797, 0.6288, 0.9608], ["N", 0.9947, 0.9484, 0.958], ["O", 0.9558, 0.0228, 0.8823], ["O", 0.1516, 0.7246, 0.6796], ["B", 0.0914, 0.4733, 0.7268], ["O", 0.3693, 0.8765, 0.8714], ["La", 0.7886, 0.4398, 0.6744], ["O", 1.0, 0.4744, 0.628], ["B", 0.4426, 0.9299, 0.8474], ["O", 0.5179, 0.2072, 0.6667], ["N", 0.1619, 0.513, 0.6671], ["O", 0.6576, 0.3605, 0.7133], ["O", 0.1336, 0.0494, 0.7393], ["O", 0.7603, 0.6451, 0.8772], ["B", 0.2807, 0.7553, 0.8127], ["O", 0.6147, 0.5268, 0.6692], ["La", 0.2799, 0.5344, 0.7862], ["O", 0.5195, 0.7364, 0.7982], ["B", 0.4552, 0.1863, 0.8171], ["B", 0.3125, 0.0363, 0.9519], ["B", 0.9291, 0.8675, 0.8045], ["O", 0.4085, 0.4225, 0.8107], ["B", 0.9661, 0.4308, 0.8231], ["O", 0.658, 0.8372, 0.9624], ["N", 0.7499, 0.8613, 0.7295], ["O", 0.5816, 0.0048, 0.8447], ["B", 0.6498, 0.5469, 0.8928], ["La", 0.6055, 0.637, 0.8297], ["N", 0.5837, 0.2126, 0.8051], ["B", 0.1113, 0.9882, 0.7137], ["La", 0.1797, 0.484, 0.8668], ["O", 0.8156, 0.1403, 0.8829], ["N", 0.6178, 0.1263, 0.9081], ["O", 0.1416, 0.6855, 0.881], ["La", 0.1635, 0.681, 0.9337], ["O", 0.5459, 0.2296, 0.7552], ["O", 0.267, 0.3129, 0.7717], ["N", 0.9948, 0.1987, 0.7053], ["B", 0.2196, 0.8615, 0.6876], ["B", 0.5065, 0.9988, 0.7281], ["O", 0.9196, 0.4285, 0.8502], ["O", 0.5289, 0.4933, 0.9665], ["B", 0.6471, 0.5589, 0.9495], ["B", 0.5242, 0.754, 0.6383], ["B", 0.9239, 0.2732, 0.6994], ["O", 0.0622, 0.8853, 0.8073], ["O", 0.0049, 0.7168, 0.7524], ["B", 0.4228, 0.4227, 0.8738], ["O", 0.3794, 0.1977, 0.6271], ["B", 0.3339, 0.9342, 0.64], ["B", 0.1675, 0.6115, 0.6863], ["O", 0.751, 0.5422, 0.816], ["O", 0.5203, 0.5072, 0.6248], ["La", 0.6538, 0.2381, 0.8644], ["O", 0.4499, 0.9453, 0.7529], ["La", 0.6439, 0.0311, 0.6635], ["N", 0.0362, 0.3605, 0.8127], ["N", 0.7865, 0.6402, 0.6326], ["B", 0.2251, 0.8204, 0.8726], ["O", 0.2412, 0.7361, 0.7855], ["O", 0.6022, 0.9631, 0.7153], ["O", 0.9512, 0.5263, 0.8052], ["B", 0.505, 0.235, 0.6383], ["B", 0.4402, 0.0921, 0.6841], ["B", 0.6357, 0.9319, 0.9467], ["O", 0.9794, 0.0179, 0.6263], ["B", 0.7055, 0.9628, 0.7337], ["B", 0.7116, 0.0729, 0.9051], ["O", 0.1673, 0.3886, 0.6268], ["B", 0.071, 0.8856, 0.9478], ["O", 0.331, 0.6472, 0.9597], ["O", 0.7531, 0.0597, 0.7548], ["La", 0.3613, 0.4873, 0.6616], ["B", 0.9415, 0.682, 0.7297], ["La", 0.8264, 0.8357, 0.9225], ["O", 0.8794, 0.6521, 0.706], ["La", 0.3443, 0.4685, 0.9363], ["B", 0.0057, 0.3404, 0.9611], ["O", 0.017, 0.2265, 0.8558], ["O", 0.8462, 0.823, 0.8279], ["O", 0.6436, 0.8523, 0.6251], ["O", 0.3454, 0.1621, 0.9632], ["O", 0.4655, 0.9868, 0.6272], ["O", 0.1802, 0.9067, 0.7109], ["B", 0.8134, 0.4924, 0.7991], ["O", 0.3966, 0.6713, 0.6258], ["La", 0.0263, 0.1729, 0.7596]]}, "structure_after_r2scan": {"lattice_angstrom": [[9.567, 5.524, 0.0], [-9.567, 5.524, 0.0], [0.0, 0.0, 47.627]], "sites_fractional": [["Ga", 0.9979, 0.4971, 0.5899], ["Ga", 0.1691, 0.8353, 0.5892], ["Ga", 0.9975, 0.0007, 0.5889], ["Ga", 0.1642, 0.3384, 0.5892], ["Ga", 0.3389, 0.6677, 0.5883], ["Ga", 0.3365, 0.1717, 0.5883], ["Ga", 0.5023, 0.5026, 0.5861], ["Ga", 0.6651, 0.8364, 0.5865], ["Ga", 0.4935, 0.9988, 0.5877], ["Ga", 0.6645, 0.3335, 0.5884], ["Ga", 0.8269, 0.6648, 0.5939], ["Ga", 0.8329, 0.164, 0.5877], ["N", 0.168, 0.6654, 0.5769], ["N", 0.3313, 0.0037, 0.5744], ["N", 0.167, 0.1704, 0.5771], ["N", 0.3329, 0.4993, 0.5748], ["N", 0.4979, 0.8364, 0.5742], ["N", 0.5016, 0.3358, 0.574], ["N", 0.6684, 0.6711, 0.575], ["N", 0.8326, 0.9992, 0.574], ["N", 0.665, 0.1651, 0.5762], ["N", 0.8331, 0.5012, 0.5771], ["N", 0.9975, 0.831, 0.5779], ["N", 0.997, 0.3316, 0.575], ["Ga", 0.1669, 0.6664, 0.5352], ["Ga", 0.3329, 0.0005, 0.5341], ["Ga", 0.1668, 0.1675, 0.5352], ["Ga", 0.3331, 0.4998, 0.5342], ["Ga", 0.4996, 0.8337, 0.5338], ["Ga", 0.5003, 0.3334, 0.5338], ["Ga", 0.6682, 0.6676, 0.5345], ["Ga", 0.8334, 0.9999, 0.5338], ["Ga", 0.6665, 0.1665, 0.5347], ["Ga", 0.8336, 0.501, 0.5356], ["Ga", 0.9987, 0.832, 0.5359], ["Ga", 0.9998, 0.3334, 0.5344], ["N", 0.0, 0.5, 0.5211], ["N", 0.1667, 0.8333, 0.5211], ["N", 0.0, 0.0, 0.5211], ["N", 0.1667, 0.3333, 0.5211], ["N", 0.3333, 0.6667, 0.5211], ["N", 0.3333, 0.1667, 0.5211], ["N", 0.5, 0.5, 0.5211], ["N", 0.6667, 0.8333, 0.5211], ["N", 0.5, 0.0, 0.5211], ["N", 0.6667, 0.3333, 0.5211], ["N", 0.8333, 0.6667, 0.5211], ["N", 0.8333, 0.1667, 0.5211], ["Ga", 0.0, 0.5, 0.48], ["Ga", 0.1667, 0.8333, 0.48], ["Ga", 0.0, 0.0, 0.48], ["Ga", 0.1667, 0.3333, 0.48], ["Ga", 0.3333, 0.6667, 0.48], ["Ga", 0.3333, 0.1667, 0.48], ["Ga", 0.5, 0.5, 0.48], ["Ga", 0.6667, 0.8333, 0.48], ["Ga", 0.5, 0.0, 0.48], ["Ga", 0.6667, 0.3333, 0.48], ["Ga", 0.8333, 0.6667, 0.48], ["Ga", 0.8333, 0.1667, 0.48], ["N", 0.1667, 0.6667, 0.4666], ["N", 0.3333, 1.0, 0.4666], ["N", 0.1667, 0.1667, 0.4666], ["N", 0.3333, 0.5, 0.4666], ["N", 0.5, 0.8333, 0.4666], ["N", 0.5, 0.3333, 0.4666], ["N", 0.6667, 0.6667, 0.4666], ["N", 0.8333, 1.0, 0.4666], ["N", 0.6667, 0.1667, 0.4666], ["N", 0.8333, 0.5, 0.4666], ["N", 0.0, 0.8333, 0.4666], ["N", 1.0, 0.3333, 0.4666], ["Ga", 0.1667, 0.6667, 0.4255], ["Ga", 0.3333, 1.0, 0.4255], ["Ga", 0.1667, 0.1667, 0.4255], ["Ga", 0.3333, 0.5, 0.4255], ["Ga", 0.5, 0.8333, 0.4255], ["Ga", 0.5, 0.3333, 0.4255], ["Ga", 0.6667, 0.6667, 0.4255], ["Ga", 0.8333, 1.0, 0.4255], ["Ga", 0.6667, 0.1667, 0.4255], ["Ga", 0.8333, 0.5, 0.4255], ["Ga", 0.0, 0.8333, 0.4255], ["Ga", 1.0, 0.3333, 0.4255], ["N", 0.0, 0.5, 0.4121], ["N", 0.1667, 0.8333, 0.4121], ["N", 0.0, 0.0, 0.4121], ["N", 0.1667, 0.3333, 0.4121], ["N", 0.3333, 0.6667, 0.4121], ["N", 0.3333, 0.1667, 0.4121], ["N", 0.5, 0.5, 0.4121], ["N", 0.6667, 0.8333, 0.4121], ["N", 0.5, 0.0, 0.4121], ["N", 0.6667, 0.3333, 0.4121], ["N", 0.8333, 0.6667, 0.4121], ["N", 0.8333, 0.1667, 0.4121], ["Ga", 0.0, 0.5, 0.371], ["Ga", 0.1667, 0.8333, 0.371], ["Ga", 0.0, 0.0, 0.371], ["Ga", 0.1667, 0.3333, 0.371], ["Ga", 0.3333, 0.6667, 0.371], ["Ga", 0.3333, 0.1667, 0.371], ["Ga", 0.5, 0.5, 0.371], ["Ga", 0.6667, 0.8333, 0.371], ["Ga", 0.5, 0.0, 0.371], ["Ga", 0.6667, 0.3333, 0.371], ["Ga", 0.8333, 0.6667, 0.371], ["Ga", 0.8333, 0.1667, 0.371], ["N", 0.1667, 0.6667, 0.3575], ["N", 0.3333, 1.0, 0.3575], ["N", 0.1667, 0.1667, 0.3575], ["N", 0.3333, 0.5, 0.3575], ["N", 0.5, 0.8333, 0.3575], ["N", 0.5, 0.3333, 0.3575], ["N", 0.6667, 0.6667, 0.3575], ["N", 0.8333, 1.0, 0.3575], ["N", 0.6667, 0.1667, 0.3575], ["N", 0.8333, 0.5, 0.3575], ["N", 0.0, 0.8333, 0.3575], ["N", 1.0, 0.3333, 0.3575], ["H", 0.3333, 1.0, 0.3361], ["H", 0.1667, 0.1667, 0.3361], ["H", 0.3333, 0.5, 0.3361], ["H", 0.5, 0.8333, 0.3361], ["H", 0.6667, 0.6667, 0.3361], ["H", 0.6667, 0.1667, 0.3361], ["H", 0.8333, 0.5, 0.3361], ["H", 0.0, 0.8333, 0.3361], ["H", 1.0, 0.3333, 0.3361], ["Ga", 0.0029, 0.5001, 0.0014], ["Ga", 0.1711, 0.8436, 0.001], ["Ga", 0.9981, 0.9932, 0.9959], ["Ga", 0.165, 0.3304, 0.0018], ["Ga", 0.3358, 0.6671, 0.9978], ["Ga", 0.3339, 0.1631, 0.0014], ["Ga", 0.5043, 0.5019, 0.0036], ["Ga", 0.6661, 0.8349, 0.0005], ["Ga", 0.5035, 0.9949, 0.9953], ["Ga", 0.6667, 0.3306, 0.0063], ["Ga", 0.8275, 0.666, 0.9985], ["Ga", 0.8388, 0.1691, 0.9995], ["N", 0.1689, 0.6703, 0.0123], ["N", 0.3444, 0.0022, 0.0143], ["N", 0.1651, 0.1625, 0.0128], ["N", 0.3337, 0.4989, 0.0133], ["N", 0.4982, 0.8323, 0.0133], ["N", 0.5007, 0.3317, 0.0148], ["N", 0.6685, 0.6707, 0.0146], ["N", 0.8366, 0.0021, 0.0125], ["N", 0.668, 0.1637, 0.0124], ["N", 0.834, 0.5006, 0.0128], ["N", 0.9956, 0.8268, 0.0137], ["N", 0.0018, 0.335, 0.0156], ["Ga", 0.1681, 0.6682, 0.0537], ["Ga", 0.3358, 0.9999, 0.0544], ["Ga", 0.1652, 0.165, 0.0539], ["Ga", 0.3326, 0.5006, 0.0544], ["Ga", 0.4993, 0.8334, 0.0537], ["Ga", 0.4986, 0.3325, 0.0558], ["Ga", 0.6682, 0.6687, 0.0549], ["Ga", 0.8349, 0.0003, 0.0535], ["Ga", 0.6661, 0.1632, 0.0543], ["Ga", 0.8352, 0.5024, 0.0548], ["Ga", 0.9992, 0.8328, 0.054], ["Ga", 0.9999, 0.3331, 0.0553], ["N", 0.0, 0.5, 0.068], ["N", 0.1667, 0.8333, 0.068], ["N", 0.0, 0.0, 0.068], ["N", 0.1667, 0.3333, 0.068], ["N", 0.3333, 0.6667, 0.068], ["N", 0.3333, 0.1667, 0.068], ["N", 0.5, 0.5, 0.068], ["N", 0.6667, 0.8333, 0.068], ["N", 0.5, 0.0, 0.068], ["N", 0.6667, 0.3333, 0.068], ["N", 0.8333, 0.6667, 0.068], ["N", 0.8333, 0.1667, 0.068], ["Ga", 0.0, 0.5, 0.1091], ["Ga", 0.1667, 0.8333, 0.1091], ["Ga", 0.0, 0.0, 0.1091], ["Ga", 0.1667, 0.3333, 0.1091], ["Ga", 0.3333, 0.6667, 0.1091], ["Ga", 0.3333, 0.1667, 0.1091], ["Ga", 0.5, 0.5, 0.1091], ["Ga", 0.6667, 0.8333, 0.1091], ["Ga", 0.5, 0.0, 0.1091], ["Ga", 0.6667, 0.3333, 0.1091], ["Ga", 0.8333, 0.6667, 0.1091], ["Ga", 0.8333, 0.1667, 0.1091], ["N", 0.1667, 0.6667, 0.1225], ["N", 0.3333, 1.0, 0.1225], ["N", 0.1667, 0.1667, 0.1225], ["N", 0.3333, 0.5, 0.1225], ["N", 0.5, 0.8333, 0.1225], ["N", 0.5, 0.3333, 0.1225], ["N", 0.6667, 0.6667, 0.1225], ["N", 0.8333, 1.0, 0.1225], ["N", 0.6667, 0.1667, 0.1225], ["N", 0.8333, 0.5, 0.1225], ["N", 0.0, 0.8333, 0.1225], ["N", 1.0, 0.3333, 0.1225], ["Ga", 0.1667, 0.6667, 0.1636], ["Ga", 0.3333, 1.0, 0.1636], ["Ga", 0.1667, 0.1667, 0.1636], ["Ga", 0.3333, 0.5, 0.1636], ["Ga", 0.5, 0.8333, 0.1636], ["Ga", 0.5, 0.3333, 0.1636], ["Ga", 0.6667, 0.6667, 0.1636], ["Ga", 0.8333, 1.0, 0.1636], ["Ga", 0.6667, 0.1667, 0.1636], ["Ga", 0.8333, 0.5, 0.1636], ["Ga", 0.0, 0.8333, 0.1636], ["Ga", 1.0, 0.3333, 0.1636], ["N", 0.0, 0.5, 0.177], ["N", 0.1667, 0.8333, 0.177], ["N", 0.0, 0.0, 0.177], ["N", 0.1667, 0.3333, 0.177], ["N", 0.3333, 0.6667, 0.177], ["N", 0.3333, 0.1667, 0.177], ["N", 0.5, 0.5, 0.177], ["N", 0.6667, 0.8333, 0.177], ["N", 0.5, 0.0, 0.177], ["N", 0.6667, 0.3333, 0.177], ["N", 0.8333, 0.6667, 0.177], ["N", 0.8333, 0.1667, 0.177], ["Ga", 0.0, 0.5, 0.2181], ["Ga", 0.1667, 0.8333, 0.2181], ["Ga", 0.0, 0.0, 0.2181], ["Ga", 0.1667, 0.3333, 0.2181], ["Ga", 0.3333, 0.6667, 0.2181], ["Ga", 0.3333, 0.1667, 0.2181], ["Ga", 0.5, 0.5, 0.2181], ["Ga", 0.6667, 0.8333, 0.2181], ["Ga", 0.5, 0.0, 0.2181], ["Ga", 0.6667, 0.3333, 0.2181], ["Ga", 0.8333, 0.6667, 0.2181], ["Ga", 0.8333, 0.1667, 0.2181], ["N", 0.1667, 0.6667, 0.2316], ["N", 0.3333, 1.0, 0.2316], ["N", 0.1667, 0.1667, 0.2316], ["N", 0.3333, 0.5, 0.2316], ["N", 0.5, 0.8333, 0.2316], ["N", 0.5, 0.3333, 0.2316], ["N", 0.6667, 0.6667, 0.2316], ["N", 0.8333, 1.0, 0.2316], ["N", 0.6667, 0.1667, 0.2316], ["N", 0.8333, 0.5, 0.2316], ["N", 0.0, 0.8333, 0.2316], ["N", 1.0, 0.3333, 0.2316], ["H", 0.3333, 1.0, 0.253], ["H", 0.1667, 0.1667, 0.253], ["H", 0.3333, 0.5, 0.253], ["H", 0.5, 0.8333, 0.253], ["H", 0.6667, 0.6667, 0.253], ["H", 0.6667, 0.1667, 0.253], ["H", 0.8333, 0.5, 0.253], ["H", 0.0, 0.8333, 0.253], ["H", 1.0, 0.3333, 0.253], ["N", 0.5468, 0.9939, 0.9559], ["O", 0.2059, 0.8598, 0.6268], ["O", 0.8848, 0.2233, 0.9626], ["O", 0.1356, 0.3418, 0.963], ["B", 0.5482, 0.2367, 0.7269], ["B", 0.907, 0.1115, 0.8741], ["B", 0.3174, 0.3015, 0.7948], ["B", 0.6398, 0.5552, 0.6402], ["O", 0.2775, 0.3031, 0.8777], ["O", 0.1802, 0.5908, 0.715], ["N", 0.4787, 0.0984, 0.7115], ["B", 0.0075, 0.2284, 0.8244], ["La", 0.8007, 0.7866, 0.6755], ["O", 0.7901, 0.2275, 0.6825], ["O", 0.5346, 0.4207, 0.8765], ["La", 0.1544, 0.0901, 0.8505], ["B", 0.9629, 0.0815, 0.6904], ["B", 0.5961, 0.2725, 0.7784], ["O", 0.0251, 0.8, 0.9246], ["N", 0.1909, 0.8917, 0.9626], ["O", 0.0132, 0.4732, 0.9623], ["O", 0.0268, 0.1306, 0.8115], ["O", 0.319, 0.1767, 0.8013], ["N", 0.6122, 0.5634, 0.9199], ["O", 0.177, 0.5005, 0.9115], ["B", 0.8034, 0.8511, 0.7511], ["O", 0.854, 0.031, 0.6668], ["O", 0.3734, 0.0212, 0.928], ["N", 0.6922, 0.9553, 0.9195], ["O", 0.4024, 0.1489, 0.8453], ["B", 0.5124, 0.0518, 0.9308], ["O", 0.2205, 0.637, 0.8292], ["N", 0.8772, 0.8757, 0.7737], ["O", 0.3406, 0.8867, 0.8222], ["O", 0.1343, 0.8803, 0.8636], ["O", 0.5307, 0.7423, 0.6667], ["La", 0.2035, 0.9253, 0.7676], ["O", 0.9484, 0.4018, 0.7109], ["O", 0.6298, 0.3045, 0.627], ["La", 0.9319, 0.672, 0.845], ["O", 0.8327, 0.1344, 0.6263], ["La", 0.5692, 0.9576, 0.7945], ["B", 0.8926, 0.0638, 0.638], ["N", 0.0193, 0.992, 0.691], ["N", 0.3337, 0.9589, 0.6704], ["O", 0.0905, 0.4124, 0.7496], ["O", 0.721, 0.3937, 0.7746], ["B", 0.1042, 0.4577, 0.6405], ["O", 0.4144, 0.5452, 0.8692], ["O", 0.7704, 0.6203, 0.9609], ["N", 0.9849, 0.9423, 0.9587], ["O", 0.9411, 0.0169, 0.8818], ["O", 0.1509, 0.7213, 0.6792], ["B", 0.0746, 0.4674, 0.7262], ["O", 0.3413, 0.8663, 0.8723], ["La", 0.768, 0.4304, 0.6761], ["O", 0.0012, 0.4741, 0.6282], ["B", 0.4155, 0.9207, 0.8483], ["O", 0.5077, 0.2078, 0.6668], ["N", 0.1608, 0.508, 0.6675], ["O", 0.6307, 0.3565, 0.7144], ["O", 0.1344, 0.0552, 0.7377], ["O", 0.7471, 0.6382, 0.8755], ["B", 0.2567, 0.7488, 0.8127], ["O", 0.6103, 0.529, 0.669], ["La", 0.2564, 0.5284, 0.7857], ["O", 0.4946, 0.7274, 0.7997], ["B", 0.4317, 0.1768, 0.8175], ["B", 0.306, 0.0248, 0.9521], ["B", 0.914, 0.8544, 0.8017], ["O", 0.3791, 0.4145, 0.8124], ["B", 0.9421, 0.4154, 0.8212], ["O", 0.6543, 0.8365, 0.9624], ["N", 0.7366, 0.8532, 0.7272], ["O", 0.555, 0.9951, 0.8457], ["B", 0.6379, 0.5451, 0.8919], ["La", 0.5849, 0.6265, 0.8293], ["N", 0.5575, 0.2012, 0.8049], ["B", 0.1075, 0.9917, 0.7124], ["La", 0.1555, 0.4743, 0.8664], ["O", 0.8001, 0.1335, 0.8821], ["N", 0.6068, 0.1211, 0.908], ["O", 0.1136, 0.6729, 0.8807], ["La", 0.1582, 0.683, 0.9328], ["O", 0.5124, 0.2157, 0.7551], ["O", 0.2467, 0.3071, 0.7721], ["N", 0.9741, 0.1928, 0.7064], ["B", 0.2126, 0.8581, 0.6867], ["B", 0.4893, 0.99, 0.7278], ["O", 0.8948, 0.4133, 0.8482], ["O", 0.5188, 0.4906, 0.9656], ["B", 0.6392, 0.5562, 0.9489], ["B", 0.5211, 0.7521, 0.6382], ["B", 0.9046, 0.2675, 0.6998], ["O", 0.0455, 0.8706, 0.8069], ["O", 0.0013, 0.7015, 0.7506], ["B", 0.404, 0.4172, 0.8738], ["O", 0.3719, 0.1909, 0.6266], ["B", 0.3285, 0.933, 0.6397], ["B", 0.1625, 0.6068, 0.6863], ["O", 0.7266, 0.5271, 0.8147], ["O", 0.5149, 0.5032, 0.6248], ["La", 0.6348, 0.2304, 0.8642], ["O", 0.4302, 0.9384, 0.7525], ["La", 0.6297, 0.0194, 0.6647], ["N", 0.0154, 0.3472, 0.8112], ["N", 0.7816, 0.6362, 0.6324], ["B", 0.1964, 0.8088, 0.8727], ["O", 0.2265, 0.7343, 0.7851], ["O", 0.5816, 0.9493, 0.7156], ["O", 0.9241, 0.5072, 0.8029], ["B", 0.4975, 0.2318, 0.6381], ["B", 0.4316, 0.0903, 0.6836], ["B", 0.6292, 0.9296, 0.9466], ["O", 0.9694, 0.0134, 0.6268], ["B", 0.6853, 0.947, 0.7335], ["B", 0.6991, 0.0666, 0.9044], ["O", 0.1667, 0.3854, 0.6272], ["B", 0.0617, 0.8805, 0.9488], ["O", 0.3286, 0.6517, 0.9595], ["O", 0.7294, 0.0376, 0.7557], ["La", 0.3592, 0.4842, 0.6628], ["B", 0.9379, 0.6748, 0.7279], ["La", 0.8199, 0.8346, 0.9215], ["O", 0.8732, 0.6507, 0.7045], ["La", 0.3463, 0.4827, 0.9335], ["B", 0.009, 0.3432, 0.9608], ["O", 0.9992, 0.2178, 0.8546], ["O", 0.8231, 0.8097, 0.8238], ["O", 0.6437, 0.8476, 0.6254], ["O", 0.3526, 0.1533, 0.9636], ["O", 0.4606, 0.9842, 0.627], ["O", 0.167, 0.9022, 0.7091], ["B", 0.7868, 0.4764, 0.7973], ["O", 0.3938, 0.6716, 0.6258], ["La", 0.0087, 0.1646, 0.7589]]}, "definitions": "The barrier for holes is the channel's valence edge less the insulator's, and that for electrons is the insulator's conduction edge less the channel's. By our own rule, the glass's valence edge passes over one filled level for every 20 anions, which in oxides usually puts it 0.2 to 0.7 eV under the highest, and with nitrogen can put it further. Its conduction edge passes over up to as many empty levels that are spread over fewer than ten atoms.", "notes_on_the_results": {"known_limit": "Against 12 measured cases on GaN and SiC, ten of this method's conduction edges were within about 0.8 eV, as often high as low. MgO's was about 3 eV too low, and that of an oxide of Al and Ti 1.5 eV too high. So a change in the barrier for electrons between insulators was no better than predicting none. "}, "run_times": ["r²SCAN and HSE06 on the channel's crystal (4 atoms): 11 s on 16 vCPUs (Intel Xeon).", "melt, quench and vibrations of the glass with PET-MAD, 6 runs (118 atoms): 1,949 to 2,752 s each on 4 vCPUs (AMD EPYC).", "r²SCAN relaxation of the glass in the DFT code, 6 runs (118 atoms): 294 to 1,319 s each on 16 vCPUs (AMD EPYC, Intel Xeon).", "levels of the glass in the DFT code, once with HSE06 and twice with dielectric-dependent PBE0, 6 runs (118 atoms): 218 to 695 s each on 16 vCPUs (AMD EPYC, Intel Xeon).", "melt and quench of the insulator on the channel with PET-MAD, 10 runs (304 atoms): 1,348 to 1,981 s each on 16 vCPUs (AMD EPYC).", "r²SCAN relaxation of the stack in the DFT code, 10 runs (394 atoms): 494 to 1,292 s each on 16 vCPUs (AMD EPYC, Intel Xeon)."]}